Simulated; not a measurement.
{"conductor": "Ru (hcp)", "boundary": "(33-65)[1-100] symmetric tilt boundary", "disorientation_deg": 56, "series": ["The resistance of grain boundaries in Ru (hcp): symmetric tilt about [1-100]", "The resistance of the (33-65)[1-100] symmetric tilt boundary in hcp conductors"], "method": "Landauer transmission at zero bias between two semi-infinite perfect crystals, from plane-wave PAW DFT in our DFT code, in r²SCAN, PBEsol and LAK (the meta-GGA of Lebeda, Aschebrock and Kümmel), all on one structure. The junction's potential comes from a slab of 269 atoms, with about 15 Å or more of each crystal, k-points that span 38 Å or more, a Gaussian smearing of 0.1 eV and no search for lower electronic states. Each crystal's potential comes from a bulk run of its own. The plane waves fade out smoothly around 450 eV in r²SCAN, 360 eV in PBEsol and 570 eV in LAK. The conductance per area, G, is averaged over the electrons' energies at 300 K, with the atoms at rest, and is summed over 403 inequivalent k-points in r²SCAN, which the program refined. With G₁ and G₂ the perfect crystals' ballistic conductances, the specific resistance is 1/G − (1/G₁ + 1/G₂)/2, a formula that takes the arriving electrons' directions to be randomised. 1 fΩ m² is 10⁻¹⁵ Ω m². In r²SCAN, PBEsol and LAK we left out the program's second self-consistent run, at 300 K and on refined k-points.", "structure_found_by": "The clean boundary is flat, ordered and at 0 K. 3,543 trials on interatomic potentials, ranked by the learned potential PET-MAD, proposed its forms. r²SCAN relaxed the best in a periodic bicrystal, whose boundaries are about 12 Å apart, and this is the lowest that ended soundly, or the simplest that ties with it. It was then set between two perfect crystals at r²SCAN's lattice, which were held at the offset of that bicrystal's grains, and r²SCAN relaxed the 24 Å between them again, in a slab with about 7 Å or more of each.", "tests": "On 15 ordered grain boundaries in 11 conductors, 25 Å of each crystal in the slab changed the resistance by at most 0.5%. Relaxing a region about 10 Å thicker around each of those boundaries changed its resistance by at most 2%. As a second code, SIESTA with TBtrans repeated 200 of our smaller ordered boundaries in PBEsol, on the same structures and by the same formula. Of those, 95 had a guest, and 183 were drawn at random. It gave no result on 2 more. Our DFT code's whole resistance differed from SIESTA's by a median 1.3%, and by at most 20%.", "lab_check": "This method missed its lab check. As a share of what measured polycrystals show for each boundary crossed, which is itself uncertain by up to twofold, the median resistance of clean coincidence boundaries was about 90% in Al, 20% in Cu and 20% in Ni. Against less certain measurements it was about 50% in Au and 80% in Mo. Aluminium's coherent twin resisted 9 times as much as in its one measurement, in each of two programs. Earlier studies by this method missed too, as real boundaries in bulk metals resisted more than the calculated ones.", "results": {"r²SCAN": {"specific_resistance_fOhm_m2": 0.547, "conductance_per_fOhm_m2": 0.8673, "perfect_crystal's_ballistic_conductance_per_fOhm_m2": 1.65, "percent_of_channels_reflected": 47.4, "program's_estimate_of_the_k_sum's_error_in_the_conductance_percent": 0.8}, "PBEsol": {"specific_resistance_fOhm_m2": 0.549, "conductance_per_fOhm_m2": 0.8635, "perfect_crystal's_ballistic_conductance_per_fOhm_m2": 1.64, "percent_of_channels_reflected": 47.4, "program's_estimate_of_the_k_sum's_error_in_the_conductance_percent": 0.8}, "LAK": {"specific_resistance_fOhm_m2": 0.55, "conductance_per_fOhm_m2": 0.8664, "perfect_crystal's_ballistic_conductance_per_fOhm_m2": 1.65, "percent_of_channels_reflected": 47.6, "program's_estimate_of_the_k_sum's_error_in_the_conductance_percent": 0.8}}, "range_across_methods_as_percent_of_their_mean": 0.5, "resistivity_that_one_such_boundary_across_a_line_every_10_nm_would_add_uOhm_cm": {"r²SCAN": 5.47, "PBEsol": 5.49, "LAK": 5.5}, "copper_calculated_likewise": {"boundary": "Σ5 (210)[001] symmetric tilt boundary", "specific_resistance_fOhm_m2": {"r²SCAN": 0.142, "PBEsol": 0.14, "LAK": 0.146}, "this_boundary's_over_that": {"r²SCAN": 3.9, "PBEsol": 3.9, "LAK": 3.8}}, "the_boundary": {"about": "In r²SCAN, for the clean boundary in the periodic bicrystal. A bond joins atoms within 3.24 Å. An atom is disturbed if its neighbours lie, as a root mean square, over a tenth of the shortest bond from their places in either grain.", "lattice_constants_A": [2.704, 2.704, 4.262], "energy_J_m2": 1.898, "excess_volume_A3_per_A2": 0.26, "repeat's_area_A2": 67.7, "the_boundary's_plane_is": "no mirror or glide plane", "disturbed_atoms_per_nm2": 29.5, "net_bonds_missing_per_nm2": 13.3, "shortest_distances_A": {"bicrystal": {"Ru–Ru": 2.35}, "bulk": {"Ru–Ru": 2.64}}}, "its_electrons": {"method": "r²SCAN", "percent_reflected_at_0.15_eV_below_the_Fermi_level_at_it_and_0.15_eV_above": [47, 47, 48], "least_and_most_Bader_charge_e": {"between_the_crystals": {"Ru": [-0.04, 0.02]}, "in_the_lower_crystal": {"Ru": 0.0}}}, "structure": {"repeat_in_the_plane_A": [[4.6836, 0.0, 0.0], [-2.3418, 14.464, 0.0]], "lower_crystal": {"fills_the_heights_below_A": -0.167, "vectors_A": [[4.6836, 0.0, 0.0], [2.3418, 14.464, 0.0], [0.0, 5.032, 0.3984]], "atoms_A": [["Ru", 1.547, 8.526, 5.909], ["Ru", 3.109, 6.642, 6.905]]}, "atoms_between_A": [["Ru", -0.793, 5.367, -0.07], ["Ru", 3.108, 7.878, 0.13], ["Ru", -0.794, 10.393, 0.328], ["Ru", -1.574, 12.915, 0.529], ["Ru", 1.545, 0.972, 0.735], ["Ru", 0.768, 3.488, 0.931], ["Ru", 1.546, 5.996, 1.128], ["Ru", 0.766, 8.507, 1.323], ["Ru", 1.55, 11.028, 1.519], ["Ru", 0.764, 13.553, 1.724], ["Ru", 3.889, 1.611, 1.933], ["Ru", 3.109, 4.12, 2.131], ["Ru", -0.794, 6.621, 2.326], ["Ru", 3.11, 9.128, 2.51], ["Ru", -0.795, 11.657, 2.705], ["Ru", -1.574, 14.19, 2.917], ["Ru", 1.544, 2.248, 3.129], ["Ru", 0.768, 4.752, 3.331], ["Ru", 1.549, 7.244, 3.52], ["Ru", 0.765, 9.755, 3.696], ["Ru", 1.55, 12.294, 3.89], ["Ru", 3.108, 0.366, 4.113], ["Ru", 3.887, 2.887, 4.334], ["Ru", 3.114, 5.378, 4.545], ["Ru", -0.796, 7.87, 4.72], ["Ru", -1.577, 10.388, 4.878], ["Ru", -0.796, 12.932, 5.077], ["Ru", 0.768, 1.015, 5.311], ["Ru", 1.546, 3.519, 5.542], ["Ru", 0.765, 5.994, 5.749], ["Ru", 1.554, 8.484, 5.896], ["Ru", 0.759, 11.004, 6.038], ["Ru", 1.551, 13.577, 6.258], ["Ru", 3.107, 1.658, 6.514], ["Ru", 3.884, 4.146, 6.792], ["Ru", 3.107, 6.623, 6.966], ["Ru", -0.789, 9.116, 7.083], ["Ru", -1.587, 11.648, 7.212], ["Ru", -0.799, 14.234, 7.446], ["Ru", 0.77, 2.293, 7.728], ["Ru", 1.553, 4.75, 8.026], ["Ru", 0.761, 7.232, 8.146], ["Ru", 1.556, 9.742, 8.231], ["Ru", 0.744, 12.268, 8.333], ["Ru", 3.886, 0.434, 8.624], ["Ru", 3.118, 2.903, 9.06], ["Ru", -0.754, 5.361, 9.307], ["Ru", 3.089, 7.87, 9.353], ["Ru", -0.775, 10.374, 9.423], ["Ru", -1.617, 12.904, 9.5], ["Ru", 1.513, 1.046, 9.841], ["Ru", 0.761, 3.482, 10.392], ["Ru", 1.587, 6.012, 10.423], ["Ru", 0.757, 8.535, 10.457], ["Ru", 1.56, 11.048, 10.491], ["Ru", 0.704, 13.559, 10.541], ["Ru", 3.761, 1.595, 11.297], ["Ru", 3.12, 4.15, 11.693], ["Ru", -0.756, 6.696, 11.699], ["Ru", 3.098, 9.206, 11.713], ["Ru", -0.771, 11.701, 11.729], ["Ru", -1.632, 14.141, 11.775], ["Ru", 0.796, 13.54, 12.884], ["Ru", 1.57, 11.01, 12.938], ["Ru", 0.773, 8.488, 12.962], ["Ru", 1.588, 5.964, 12.994], ["Ru", 0.765, 3.385, 12.998], ["Ru", 1.607, 0.983, 13.645], ["Ru", -1.582, 12.827, 13.961], ["Ru", -0.755, 10.322, 14.014], ["Ru", -0.734, 5.292, 14.068], ["Ru", 3.103, 7.815, 14.063], ["Ru", 3.187, 2.843, 14.318], ["Ru", 3.949, 0.353, 14.851], ["Ru", 0.776, 12.206, 15.1], ["Ru", 1.578, 9.679, 15.197], ["Ru", 0.778, 7.159, 15.269], ["Ru", 1.577, 4.673, 15.369], ["Ru", 0.797, 2.222, 15.723], ["Ru", -0.751, 14.159, 16.012], ["Ru", -1.554, 11.571, 16.232], ["Ru", -0.764, 9.04, 16.339], ["Ru", 3.126, 6.554, 16.446], ["Ru", 3.903, 4.071, 16.602], ["Ru", 3.135, 1.598, 16.926], ["Ru", 1.589, 13.514, 17.176], ["Ru", 0.786, 10.933, 17.392], ["Ru", 1.578, 8.415, 17.53], ["Ru", 0.786, 5.916, 17.659], ["Ru", 1.571, 3.449, 17.886], ["Ru", 0.801, 0.948, 18.131], ["Ru", -0.763, 12.855, 18.363], ["Ru", -1.548, 10.315, 18.555], ["Ru", -0.769, 7.797, 18.701], ["Ru", 3.14, 5.308, 18.872], ["Ru", 3.915, 2.822, 19.094], ["Ru", 3.138, 0.297, 19.321], ["Ru", 1.581, 12.221, 19.546], ["Ru", 0.791, 9.679, 19.732], ["Ru", 1.575, 7.171, 19.901], ["Ru", 0.794, 4.684, 20.092], ["Ru", 1.573, 2.18, 20.302], ["Ru", -1.543, 14.12, 20.52], ["Ru", -0.765, 11.583, 20.725], ["Ru", 3.138, 9.053, 20.916], ["Ru", -0.769, 6.549, 21.1], ["Ru", 3.136, 4.051, 21.294], ["Ru", 3.918, 1.542, 21.499], ["Ru", 0.793, 13.482, 21.707], ["Ru", 1.579, 10.953, 21.91], ["Ru", 0.793, 8.434, 22.104], ["Ru", 1.574, 5.928, 22.297], ["Ru", 0.797, 3.421, 22.497], ["Ru", 1.574, 0.904, 22.697], ["Ru", -1.545, 12.844, 22.901], ["Ru", -0.767, 10.319, 23.103], ["Ru", 3.135, 7.804, 23.3], ["Ru", -0.766, 5.296, 23.494], ["Ru", 3.135, 2.785, 23.693]], "upper_crystal": {"fills_the_heights_above_A": 23.795, "vectors_A": [[-4.6836, 0.0, 0.0], [-2.3418, -14.464, 0.0], [0.0, -5.032, 0.3984]], "atoms_A": [["Ru", 0.794, 5.938, 17.719], ["Ru", -0.767, 7.822, 18.715]]}}, "run_times": ["r²SCAN relaxation between two leads, in our DFT code (189 atoms): 1,210 s on 32 vCPUs (Intel Xeon).", "r²SCAN transmission in our DFT code, in which at least one calculation stopped for want of memory (269 atoms): 3,437 s on 32 vCPUs (Intel Xeon).", "r²SCAN transmission in our DFT code (269 atoms): 720 s on one H100.", "PBEsol transmission in our DFT code (269 atoms): 19,762 s on 32 vCPUs (AMD EPYC).", "LAK transmission in our DFT code, in which at least one calculation stopped for want of memory: 1,676 s on 32 vCPUs (Intel Xeon).", "LAK transmission in our DFT code (269 atoms): 856 s on one H100."]}